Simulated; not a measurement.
{"formula": "Sr3Zn2In3", "space_group": "Cmcm", "property": "plasma frequency and Fermi velocity", "method": {"name": "r²SCAN", "program": "The DFT code and BoltzTraP2 26.3.1", "known_error": "In our tests on 28 metals, its plasma frequencies missed the measured ones by 13% in the median and were mostly too high, most of all in the magnets Fe and FeSn, at 1.7 and 2.6 times the measured."}, "notes": ["BoltzTraP2 interpolated the bands from 574 irreducible k-points. The sums over the Fermi surface are at 300 K, without spin–orbit coupling. The plasma frequency is Drude's, unscreened. All electrons are taken to have one mean free path λ, which isn't calculated. Correlations that make electrons heavier are left out."], "values": {"plasma_frequency_eV": 3.02, "rms_fermi_velocity_1e5_m_per_s": 3.8, "resistivity_times_mean_free_path_1e-16_ohm_m2": 22.9, "lowest_plasma_frequency_eV": 2.23, "highest_plasma_frequency_eV": 3.94, "resistivity_times_mean_free_path_along_best_axis_1e-16_ohm_m2": 13.4, "resistivity_times_mean_free_path_along_worst_axis_1e-16_ohm_m2": 36.5}, "structure": {"cell": {"a": 4.803, "b": 11.713, "c": 16.413}, "sites": [["Sr", "4c", 0, 0.1222, 0.25], ["Sr", "8f", 0, 0.4072, 0.1067], ["Zn", "8f", 0, 0.297, 0.6004], ["In", "4c", 0, 0.8274, 0.25], ["In", "8f", 0, 0.1218, 0.0383]], "relaxed_in": "r²SCAN", "starting_structure": "a calculated one from the Alexandria database"}, "ground_state": {"method": "r²SCAN", "program": "dft", "energy_above_hull_meV_per_atom": 23, "magnetic_order": "none"}, "notes_on_the_results": {"notes": ["The plasma frequency is 3.94 eV along a, 2.61 along c and 2.23 along b, with a root mean square of 3.02. On their own k-mesh, these sums have 0.70 states per eV and atom at the Fermi level.", "The resistivity times λ is 13.4 × 10⁻¹⁶ Ω m² along a, 34.3 along c and 36.5 along b, with a harmonic mean of 22.9."]}, "run_times": {"this_property": ["r²SCAN single point with band energies, 7 runs (16 atoms, 120 k-points): from 18 s (bands at 42 k-points) to 78 s (bands at 320 k-points) on 16 vCPUs (AMD EPYC), summing to 5.9 min.", "BoltzTraP2, band interpolation and Boltzmann transport, 4 runs (16 atoms, 8 bands): from 3 s (42 irreducible k-points) to 5 s (574 irreducible k-points) on 4 vCPUs (AMD EPYC), summing to 16 s.", "Together these used 96 vCPU-minutes."]}}